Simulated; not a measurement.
{"material": "amorphous Sr₀.₆Ti₀.₄O₁.₄ on 4H-SiC", "family": "amorphous insulators on GaN and silicon carbide", "design": {"channel": "4H-SiC", "host": "Sr", "guest": "Ti", "share": 0.4, "nitrogen": 0}, "what": "one cell of amorphous Sr₀.₆Ti₀.₄O₁.₄", "formula": "Sr26Ti17O60", "method": "Quenched from the melt with the learned potential PET-MAD, which also gave the vibrations, and relaxed with its cell in r²SCAN (our DFT code). The gap with vibrations is from one snapshot, so its difference from the gap at rest is noisy. A gap is at Γ. It passes over one filled level for every 20 anions, and up to as many empty ones that are spread over fewer than ten atoms. The optical permittivity is from r²SCAN in VASP.", "check_against_measurements": {"summary": "Barriers for holes were compared with 18 photoemission values from three groups, mostly of simple oxides on GaN. A change of insulator within one group's values was 0.63 eV off, against 1.03 eV for predicting no change, but among the metal oxides alone it was hardly better than predicting no change. Barriers for electrons failed the same check (1.6 eV off, no better than no change), and oxynitrides, the interface's own dipole and the other properties are unchecked.", "properties": {"barrier for holes": {"bar": "missed, with an error in a change of 0.63 eV, where 0.5 was allowed and predicting no change gives 1.03", "least_change_taken_as_resolved": "0.65 eV"}}, "failed": {"barrier for electrons": "an error in a change of 1.63 eV, against a bar of 0.50 and 1.60 for predicting no change"}}, "known_limit": "Against 12 measured cases on GaN and SiC, ten of this method's conduction edges were within about 0.8 eV, as often high as low. MgO's was about 3 eV too low, and that of an oxide of Al and Ti 1.5 eV too high. So a change in the barrier for electrons between insulators was no better than predicting none.", "caveats": ["By our own rule, a cell is partly crystallised if its cations' strongest Bragg peak is over half a perfect crystal's. Glassy ones have 0.15 to 0.4 of it, and some lie between.", "The hybrid's gaps of these glasses can miss those of real films by about 2 eV either way. Silica's is 9.9 eV against a measured 8.9 (Afanas'ev and Stesmans, 2000), and MgO's barriers on GaN are 2.3 eV for holes and 0.1 for electrons, against a measured 1.2 and 2.8 (Supardan and colleagues, 2019)."], "quench_ps": 13.8, "partly_crystallised": false, "density_g_cm3": 4.007, "optical_permittivity_zz": 3.394, "gap_ev": {"r2scan": 3.478, "hse06": 4.453, "dielectric_dependent_pbe0": 5.614, "dielectric_dependent_pbe0_with_vibrations": 5.675}, "cations": {"Sr": {"anions_around": 6.308, "median_bond_angstrom": 2.549}, "Ti": {"anions_around": 4.706, "median_bond_angstrom": 1.862}}, "largest_force_left_ev_angstrom": 0.033, "structure_from_learned_potential": {"lattice_angstrom": [[12.0, 0.0, 0.0], [0.0, 12.0, 0.0], [0.0, 0.0, 12.0]], "sites_fractional": [["Sr", 0.5132, 0.6868, 0.4829], ["O", 0.1111, 0.268, 0.2905], ["Sr", 0.8987, 0.3411, 0.8393], ["Ti", 0.6845, 0.881, 0.3898], ["Sr", 0.9988, 0.4939, 0.5649], ["Ti", 0.9076, 0.1108, 0.985], ["O", 0.9638, 0.2992, 0.6438], ["O", 0.4699, 0.0734, 0.5317], ["O", 0.6207, 0.2647, 0.2433], ["O", 0.5965, 0.5129, 0.2417], ["O", 0.0581, 0.5249, 0.3851], ["O", 0.2381, 0.9337, 0.8993], ["Sr", 0.2965, 0.1828, 0.2677], ["Ti", 0.3516, 0.1856, 0.586], ["Sr", 0.3174, 0.9018, 0.6905], ["O", 0.2697, 0.0886, 0.4533], ["O", 0.3164, 0.8656, 0.4759], ["Sr", 0.9192, 0.2008, 0.2458], ["O", 0.7378, 0.3581, 0.6892], ["Ti", 0.0938, 0.9108, 0.9331], ["Sr", 0.7581, 0.7213, 0.8466], ["Sr", 0.5965, 0.0258, 0.1827], ["Ti", 0.7174, 0.4917, 0.6078], ["O", 0.8057, 0.4038, 0.4952], ["O", 0.436, 0.3301, 0.3512], ["O", 0.4192, 0.5349, 0.7348], ["Ti", 0.5903, 0.9693, 0.9152], ["O", 0.5153, 0.3535, 0.0636], ["O", 0.3923, 0.6804, 0.1363], ["Ti", 0.3913, 0.9871, 0.4285], ["Ti", 0.0395, 0.7388, 0.7249], ["Sr", 0.6004, 0.6902, 0.1169], ["O", 0.7406, 0.4151, 0.9423], ["Ti", 0.5185, 0.6452, 0.7604], ["Sr", 0.6, 0.9583, 0.6408], ["Sr", 0.3785, 0.8033, 0.9735], ["O", 0.8446, 0.4142, 0.1654], ["O", 0.5623, 0.8828, 0.0356], ["O", 0.2905, 0.1091, 0.6956], ["Sr", 0.4112, 0.441, 0.5449], ["Sr", 0.5988, 0.2152, 0.4421], ["O", 0.9624, 0.492, 0.9738], ["Sr", 0.3066, 0.7465, 0.3078], ["O", 0.4121, 0.0086, 0.281], ["O", 0.7578, 0.1349, 0.5986], ["Sr", 0.2428, 0.5031, 0.826], ["O", 0.0632, 0.8787, 0.0723], ["O", 0.6537, 0.5742, 0.7351], ["O", 0.7224, 0.7236, 0.4379], ["O", 0.1164, 0.7892, 0.3089], ["Ti", 0.8401, 0.7471, 0.538], ["Sr", 0.5588, 0.3712, 0.8095], ["O", 0.7859, 0.9029, 0.5278], ["O", 0.5425, 0.8816, 0.4355], ["O", 0.6034, 0.5037, 0.5175], ["Ti", 0.0365, 0.6631, 0.3256], ["Ti", 0.8307, 0.2729, 0.5797], ["Sr", 0.0417, 0.6707, 0.0433], ["O", 0.0302, 0.7804, 0.8727], ["O", 0.8168, 0.1622, 0.8811], ["O", 0.6945, 0.8473, 0.2439], ["Sr", 0.3514, 0.1195, 0.8887], ["Sr", 0.8705, 0.0075, 0.7332], ["O", 0.1339, 0.8291, 0.66], ["O", 0.3621, 0.4446, 0.1715], ["O", 0.7058, 0.9209, 0.8218], ["O", 0.9742, 0.234, 0.0329], ["O", 0.9753, 0.0374, 0.5641], ["O", 0.2583, 0.3061, 0.5427], ["Sr", 0.07, 0.3857, 0.1228], ["O", 0.7088, 0.0366, 0.3768], ["Sr", 0.6902, 0.2552, 0.0539], ["Sr", 0.9011, 0.8828, 0.1992], ["O", 0.9432, 0.0092, 0.3473], ["Sr", 0.1042, 0.9074, 0.4701], ["O", 0.5347, 0.6858, 0.902], ["Sr", 0.2433, 0.4456, 0.3448], ["O", 0.1693, 0.5905, 0.1936], ["O", 0.0811, 0.5942, 0.7177], ["O", 0.8927, 0.784, 0.6892], ["Ti", 0.2875, 0.5731, 0.099], ["O", 0.375, 0.3289, 0.8796], ["O", 0.8277, 0.0642, 0.1068], ["Ti", 0.8247, 0.4968, 0.0375], ["O", 0.2424, 0.65, 0.9702], ["O", 0.0011, 0.0246, 0.8915], ["O", 0.9263, 0.6665, 0.2282], ["O", 0.9669, 0.7306, 0.4622], ["Ti", 0.5187, 0.3852, 0.2262], ["O", 0.3121, 0.209, 0.0706], ["O", 0.828, 0.5995, 0.5939], ["Sr", 0.7762, 0.525, 0.3285], ["O", 0.4712, 0.9602, 0.8224], ["O", 0.4721, 0.2695, 0.6317], ["Sr", 0.0921, 0.2024, 0.494], ["O", 0.5755, 0.1058, 0.9772], ["O", 0.2313, 0.4384, 0.0129], ["O", 0.4966, 0.7661, 0.6706], ["Ti", 0.3606, 0.3428, 0.0302], ["O", 0.8805, 0.2068, 0.4406], ["O", 0.7831, 0.6441, 0.0317], ["Ti", 0.8587, 0.0506, 0.4666], ["O", 0.3494, 0.5933, 0.4241]]}, "structure_after_r2scan": {"lattice_angstrom": [[11.632, 0.108, 0.158], [0.108, 11.55, 0.228], [0.158, 0.228, 12.506]], "sites_fractional": [["Sr", 0.4939, 0.7027, 0.4867], ["O", 0.142, 0.2677, 0.2951], ["Sr", 0.8951, 0.4001, 0.81], ["Ti", 0.6906, 0.8798, 0.3865], ["Sr", 0.0351, 0.4943, 0.5532], ["Ti", 0.9466, 0.1108, 0.0026], ["O", 0.9476, 0.3081, 0.6254], ["O", 0.4495, 0.0979, 0.5163], ["O", 0.641, 0.2437, 0.2216], ["O", 0.629, 0.5122, 0.2145], ["O", 0.0308, 0.5026, 0.3664], ["O", 0.2421, 0.922, 0.8884], ["Sr", 0.2006, 0.0947, 0.2201], ["Ti", 0.3447, 0.1956, 0.5971], ["Sr", 0.317, 0.8918, 0.6926], ["O", 0.233, 0.0601, 0.427], ["O", 0.3264, 0.8556, 0.4868], ["Sr", 0.8583, 0.1942, 0.2459], ["O", 0.7267, 0.3553, 0.6943], ["Ti", 0.0942, 0.9007, 0.9236], ["Sr", 0.7683, 0.7405, 0.8537], ["Sr", 0.5742, 0.0262, 0.1858], ["Ti", 0.6986, 0.4923, 0.6171], ["O", 0.7238, 0.3873, 0.4896], ["O", 0.4791, 0.3523, 0.3424], ["O", 0.4124, 0.5527, 0.7756], ["Ti", 0.5945, 0.995, 0.8912], ["O", 0.521, 0.3412, 0.0547], ["O", 0.4011, 0.6879, 0.1366], ["Ti", 0.373, 0.9908, 0.4244], ["Ti", 0.0321, 0.7168, 0.7328], ["Sr", 0.6169, 0.703, 0.1194], ["O", 0.7402, 0.4277, 0.9439], ["Ti", 0.5355, 0.6476, 0.7562], ["Sr", 0.6052, 0.9686, 0.6321], ["Sr", 0.3938, 0.8033, 0.9663], ["O", 0.8515, 0.4025, 0.1636], ["O", 0.5655, 0.9192, 0.0214], ["O", 0.2683, 0.1001, 0.6864], ["Sr", 0.3641, 0.4723, 0.6002], ["Sr", 0.6052, 0.2166, 0.4204], ["O", 0.97, 0.4868, 0.9777], ["Sr", 0.3099, 0.7545, 0.303], ["O", 0.3911, 0.9735, 0.2801], ["O", 0.7458, 0.131, 0.591], ["Sr", 0.226, 0.4992, 0.8652], ["O", 0.0579, 0.8906, 0.0627], ["O", 0.6882, 0.5842, 0.7436], ["O", 0.7199, 0.7131, 0.4359], ["O", 0.1137, 0.8003, 0.3092], ["Ti", 0.8439, 0.726, 0.5311], ["Sr", 0.5483, 0.3601, 0.8297], ["O", 0.7968, 0.8936, 0.5106], ["O", 0.5504, 0.9022, 0.4399], ["O", 0.5546, 0.5363, 0.5896], ["Ti", 0.0488, 0.6536, 0.3151], ["Ti", 0.8095, 0.2768, 0.5674], ["Sr", 0.0304, 0.6702, 0.0506], ["O", 0.0146, 0.7717, 0.8713], ["O", 0.8802, 0.2125, 0.9096], ["O", 0.6889, 0.8472, 0.2447], ["Sr", 0.339, 0.1264, 0.8695], ["Sr", 0.8814, 0.0727, 0.7436], ["O", 0.1392, 0.7954, 0.6645], ["O", 0.3844, 0.4475, 0.1702], ["O", 0.7207, 0.9489, 0.8082], ["O", 0.0309, 0.1774, 0.0985], ["O", 0.9734, 0.0371, 0.569], ["O", 0.2506, 0.3134, 0.5367], ["Sr", 0.064, 0.3796, 0.1548], ["O", 0.7292, 0.0391, 0.36], ["Sr", 0.7012, 0.2416, 0.0282], ["Sr", 0.9122, 0.8916, 0.2123], ["O", 0.9648, 0.0204, 0.3544], ["Sr", 0.105, 0.8908, 0.4825], ["O", 0.559, 0.707, 0.8851], ["Sr", 0.2792, 0.416, 0.3455], ["O", 0.1737, 0.599, 0.2084], ["O", 0.0652, 0.561, 0.7349], ["O", 0.8897, 0.7517, 0.6772], ["Ti", 0.2924, 0.576, 0.11], ["O", 0.3539, 0.3308, 0.9], ["O", 0.8265, 0.0625, 0.09], ["Ti", 0.8269, 0.4937, 0.0403], ["O", 0.2406, 0.6548, 0.9872], ["O", 0.0171, 0.0304, 0.8835], ["O", 0.93, 0.6745, 0.2317], ["O", 0.9781, 0.7087, 0.4616], ["Ti", 0.5416, 0.3848, 0.2103], ["O", 0.3258, 0.181, 0.0783], ["O", 0.834, 0.5645, 0.5666], ["Sr", 0.7955, 0.5202, 0.3318], ["O", 0.4739, 0.9682, 0.8082], ["O", 0.4358, 0.2776, 0.6753], ["Sr", 0.0867, 0.204, 0.4719], ["O", 0.5815, 0.1495, 0.9029], ["O", 0.2279, 0.4345, 0.0467], ["O", 0.5038, 0.7724, 0.6666], ["Ti", 0.361, 0.3282, 0.0466], ["O", 0.8706, 0.2165, 0.4361], ["O", 0.803, 0.6527, 0.0348], ["Ti", 0.8655, 0.0471, 0.4675], ["O", 0.3237, 0.5929, 0.4407]]}, "run_times": ["r²SCAN and HSE06 on the channel's crystal in our DFT code (8 atoms): 8 s on 16 vCPUs (Intel Xeon).", "melt, quench and vibrations of the glass with PET-MAD, 6 runs (103 atoms): 1,849 to 2,406 s each on 4 vCPUs (AMD EPYC).", "r²SCAN relaxation of the glass in our DFT code, 6 runs (103 atoms): 170 to 1,278 s each on 16 vCPUs (AMD EPYC, Intel Xeon).", "levels of the glass in our DFT code, once with HSE06 and twice with dielectric-dependent PBE0, 6 runs (103 atoms): 339 to 687 s each on 16 vCPUs (AMD EPYC, Intel Xeon).", "melt and quench of the insulator on the channel with PET-MAD, 10 runs (276 atoms): 1,218 to 10,679 s each on 16 vCPUs (AMD EPYC).", "r²SCAN relaxation of the stack in our DFT code, 10 runs (372 atoms): 248 to 856 s each on 16 vCPUs (AMD EPYC, Intel Xeon)."]}